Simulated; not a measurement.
{"formula": "C4H8AgBF4S2", "space_group": "P-1", "property": "effective masses", "method": {"name": "r²SCAN+rVV10 without spin–orbit coupling or phonons, as the bare bands' conductivity masses, averaged over each edge's carriers at 300 K", "program": "The DFT code and BoltzTraP2 26.3.1"}, "notes": ["A carrier's mass is the harmonic mean over directions.", "The distance to the next band is the least at one k-point, among the states within 0.1 eV of the edge.", "Values are capped at 50 mₑ. A heavier mass is only rough, and the interpolation's noise can make it far too light.", "Coordinates of k are in the reciprocal axes of the conventional cell.", "The remaining notes are on the crystal's structure and ground state.", "r²SCAN+rVV10 puts Cu's and Ag's filled d levels too high, so such a compound's gap is typically 0.6 to 1.1 eV too narrow, and can close."], "caution": "Some of these results are doubtful; see the notes after them.", "values": {"electron_mass_mₑ": 3.2, "electron_masses_by_direction_mₑ": {"at 5° from a": 1.4, "at 11° from the normal to the ac plane": 6.0, "at 14° from c": 18}, "electron_density_of_states_mass_mₑ": 3.5, "effective_density_of_conduction_states_at_300_K_per_cm3": 1.7e+20, "conduction_bottom_at": "zone-boundary point k = (0.5, 0, 0)", "distance_to_the_next_conduction_band_eV": 0.85, "hole_mass_mₑ": 3.7, "hole_masses_by_direction_mₑ": {"at 2° from a": 1.3, "at 2° from the normal to the ac plane": 39, "at 4° from the normal to the ab plane": "over 50"}, "hole_density_of_states_mass_mₑ": 6.4, "effective_density_of_valence_states_at_300_K_per_cm3": 4.1e+20, "valence_top_at": "zone-boundary point k = (0.5, 0.5, 0.5)", "distance_to_the_next_valence_band_eV": 0.87}, "structure": {"cell": {"a": 6.297, "b": 7.712, "c": 9.024, "alpha": 83.52, "beta": 81.88, "gamma": 84.73}, "sites": [["Ag", "2i", 0.1927, 0.0895, 0.9986], ["B", "2i", 0.4692, 0.2387, 0.3005], ["C", "2i", 0.0317, 0.8123, 0.3686], ["C", "2i", 0.066, 0.3431, 0.6771], ["C", "2i", 0.2491, 0.6428, 0.0746], ["C", "2i", 0.274, 0.8091, 0.3281], ["H", "2i", 0.004, 0.191, 0.5087], ["H", "2i", 0.0083, 0.5324, 0.3694], ["H", "2i", 0.0473, 0.0653, 0.6783], ["H", "2i", 0.2385, 0.3397, 0.6401], ["H", "2i", 0.2843, 0.6429, 0.9529], ["H", "2i", 0.3226, 0.5247, 0.131], ["H", "2i", 0.3404, 0.9165, 0.3701], ["H", "2i", 0.3542, 0.6869, 0.3735], ["S", "2i", 0.0384, 0.3589, 0.8781], ["S", "2i", 0.364, 0.8285, 0.1269], ["F", "2i", 0.2837, 0.2562, 0.2255], ["F", "2i", 0.3787, 0.8823, 0.7697], ["F", "2i", 0.4123, 0.1799, 0.4501], ["F", "2i", 0.4443, 0.5981, 0.7131]], "relaxed_in": "r²SCAN+rVV10", "starting_structure": "a measured one from the Crystallography Open Database"}, "ground_state": {"method": "r²SCAN+rVV10", "program": "dft", "energy_above_hull_meV_per_atom": 27, "magnetic_order": "none"}, "notes_on_the_results": {"notes": ["Holes, whose edge lies at the zone-boundary point k = (0.5, 0.5, 0.5): 1.30 mₑ at 2° from a, 38.9 at 2° from the normal to the ac plane and 180 at 4° from the normal to the ab plane, with a harmonic mean of 3.74. Their density-of-states mass, with all bands and valleys, is 6.39 mₑ. At the edge's own wavevector, the next band lies 0.92 eV lower. Among the states within 0.1 eV of the edge, that vertical distance falls to about 0.87 eV.", "HSE06 puts the valence top at zone-boundary point k = (0.5, 0, 0), so the holes' masses may differ from these.", "The remaining notes are on the crystal's structure and ground state.", "Its volume ends 8% smaller than in the measured structure from which it began. The calculation leaves out thermal and zero-point expansion.", "The crystal's relaxation began in space group P-1 with 80 atoms in the primitive cell, and ended within 0.03 Å of a smaller cell in that group."], "on_the_method": {"known_error": "We have no test on bands as narrow as its electrons' and holes', whose masses depend strongly on the functional, and whose real carriers often hop as small polarons."}}, "run_times": {"this_property": ["r²SCAN+rVV10 single point with band energies, 4 runs (40 atoms, 24 k-points): from 16 s (bands at 71 k-points) to 32 s (bands at 320 k-points) on 16 vCPUs (AMD EPYC), summing to 1.7 min.", "BoltzTraP2, band interpolation and Boltzmann transport (40 atoms, 2 bands, 318 irreducible k-points): 2 s on 4 vCPUs (Intel Xeon).", "Together these used 28 vCPU-minutes."]}}